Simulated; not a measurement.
{"material": "amorphous In₁₇Te₇₅Se₈", "nominal_atomic_percent": {"In": 17.0, "Se": 8.0, "Te": 75.0}, "how_its_cells_were_made": "A learned potential (a NEP) cooled 6 melts of about 100 atoms (starting temperature 1200 K) at 0.7 K/ps, under 0.3 GPa, and another, PET-MAD, annealed them. VASP, in r²SCAN+rVV10 without spin, then relaxed each glass's atoms and volume at 0 K. The melts were cooled under a load, which was chosen to bring six trial glasses near their measured densities. So fast a quench leaves more disorder than a real glass has, and the composition may really crystallise or unmix.", "cell": "Number 2 of 6. One cell's values scatter about the glass's.", "atoms_in_the_cell": {"In": 18, "Se": 8, "Te": 77}, "structure": {"method": "A learned potential's quench, last relaxed in r²SCAN+rVV10 by our DFT code.", "cubic_cell_side_angstrom": 15.463, "positions_angstrom": {"In": [[9.55, 0.39, 0.31], [12.91, 7.22, 9.38], [10.28, 12.88, 12.61], [9.72, 3.28, 6.33], [12.94, 2.91, 8.92], [3.31, 2.75, 14.11], [11.56, 10.85, 9.41], [8.15, 9.95, 14.96], [7.07, 13.57, 13.95], [0.29, 5.01, 11.11], [12.91, 3.19, 3.67], [3.01, 6.42, 8.07], [4.32, 0.63, 3.92], [15.34, 7.35, 3.03], [1.17, 3.02, 2.03], [12.38, 12.05, 5.34], [14.81, 14.04, 11.11], [2.75, 13.85, 13.43]], "Se": [[5.12, 15.06, 12.6], [14.07, 13.51, 4.11], [9.44, 12.28, 15.02], [13.76, 3.28, 11.56], [7.49, 15.1, 1.95], [13.42, 9.52, 8.24], [8.86, 15.32, 13.24], [1.61, 0.51, 2.76]], "Te": [[8.79, 8.85, 3.29], [1.51, 9.12, 1.36], [3.88, 13.5, 10.67], [5.8, 5.97, 7.61], [12.19, 10.74, 12.18], [6.88, 10.99, 1.95], [3.69, 3.97, 1.25], [4.3, 8.66, 2.3], [11.93, 1.61, 5.75], [6.58, 7.16, 3.71], [12.62, 8.31, 2.7], [6.07, 2.04, 13.97], [8.92, 0.32, 9.16], [7.47, 5.66, 1.55], [6.04, 11.83, 5.22], [8.06, 6.34, 13.2], [14.97, 3.55, 15.22], [1.45, 0.72, 14.22], [11.54, 14.64, 1.94], [12.72, 0.42, 13.84], [5.83, 8.47, 9.9], [13.34, 1.3, 1.61], [8.83, 10.44, 5.6], [5.72, 1.73, 1.7], [6.25, 7.53, 14.97], [7.05, 2.18, 7.15], [14.72, 0.91, 8.29], [5.66, 12.33, 7.9], [10.14, 2.85, 9.3], [9.34, 14.34, 6.78], [8.21, 12.15, 10.72], [1.88, 13.49, 6.3], [3.93, 2.38, 10.39], [10.13, 6.73, 9.11], [14.59, 7.49, 11.53], [0.53, 1.09, 10.81], [10.13, 8.71, 12.48], [5.47, 13.26, 0.83], [9.88, 12.58, 4.08], [9.82, 3.21, 0.12], [2.68, 5.04, 12.59], [0.18, 8.63, 5.62], [3.66, 13.28, 4.1], [12.63, 9.22, 5.57], [0.96, 4.48, 8.37], [10.11, 3.03, 12.84], [9.07, 9.56, 9.42], [12.08, 14.82, 11.34], [11.82, 13.25, 7.92], [8.86, 3.63, 3.46], [3.79, 11.5, 14.72], [7.31, 0.5, 4.91], [11.1, 5.29, 3.18], [6.3, 11.12, 12.72], [15.16, 11.71, 2.6], [14.88, 6.27, 15.41], [10.51, 8.28, 15.24], [6.57, 2.74, 11.28], [15.43, 4.56, 4.08], [5.66, 4.06, 5.55], [10.73, 6.02, 6.38], [13.74, 13.62, 15.18], [3.38, 6.22, 3.53], [13.09, 10.63, 1.13], [3.13, 2.38, 5.8], [11.93, 5.06, 12.34], [0.1, 12.42, 13.25], [2.98, 7.98, 5.71], [1.99, 7.13, 14.68], [6.51, 5.86, 10.94], [13.62, 5.28, 7.37], [3.95, 0.16, 8.8], [15.23, 12.82, 8.63], [0.78, 0.69, 5.21], [1.44, 10.68, 9.5], [3.12, 8.1, 10.33], [3.2, 10.98, 7.39]]}}, "density": {"method": "The volume that VASP's r²SCAN+rVV10 gave after the learned potential's quench.", "known_error": "It was about 4% under the measured density in 32 chalcogenide glasses and films.", "g_per_cm3": 5.62}, "thermal_conductivity": {"method": "Calculated by the harmonic theory of Allen and Feldman, in r²SCAN+rVV10 without spin, by our plane-wave PAW DFT code. That relaxed the cell's atoms again at its volume, to 0.003 eV/Å, and found its force constants by perturbation theory, at 300 eV and Γ. They were interpolated to 4×4×4 wavevectors, with the long-ranged forces of the Born charges. A mode's diffusivity sums its couplings to the others by the heat flux, and we gave that sum's delta function a Gaussian's standard deviation of 0.27 meV, which is four spacings of the lower half of the modes. The modes have Bose–Einstein statistics, and the structure is frozen at every temperature. Anharmonicity, the long free paths of sound waves, any electrons' heat and a film's interfaces are left out.", "known_error": "It usually reads low, and it failed its check on changes. For about 35 chalcogenide glasses and films at room temperature, it gave a median of about 0.75 of the measured value, and 0.6 to 1.15 for eight in ten. Most bulk selenides read about 0.7, as did Ge₂Sb₂Te₅, the best-measured film, while one laboratory's films and two Te-rich glasses mostly read high. It followed the changes among bulk Ge–Ga–Se glasses, but among like tellurides it did worse than assuming none. Other temperatures are unchecked, and many such glasses soften or crystallise below 600 K.", "at_300_k_w_per_m_k": 0.139, "along_x_y_and_z_at_300_k_w_per_m_k": [0.136, 0.136, 0.143], "by_temperature_w_per_m_k": {"100 K": 0.13, "150 K": 0.135, "200 K": 0.137, "250 K": 0.138, "300 K": 0.139, "400 K": 0.139, "500 K": 0.139, "600 K": 0.14}}, "dielectric_response": {"method": "Perturbation theory in r²SCAN+rVV10 by our DFT code, on one shifted k-point, with the ions' part from the harmonic modes at Γ. One soft mode can dominate that part in a cell.", "known_error": "These weren't checked against measurements, and defect levels in a quenched cell's gap can inflate them. In 99 chalcogenide cells the electronic constant was a median 6% above that of a method in VASP, and the static one 9%. In this cell, the program warned that the k-points may be too few for this response.", "electronic_dielectric_constant": 14.7, "static_dielectric_constant": 43.1, "mean_born_charges_e": {"In": 3.08, "Se": -2.08, "Te": -0.51}}, "run_times": ["r²SCAN+rVV10 relaxation, perturbation theory with a field and Allen–Feldman sums in our DFT code (103 atoms): 3,773 s on 16 vCPUs (AMD EPYC)."]}